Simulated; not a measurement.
{"formula": "Ni2Fe3Sn(PO4)6", "space_group": "R3", "property": "surface energy and work function", "of": {"face": "(0 0 0 1)", "terminations": ["Ni, with FeO3 at 0.38 Å beneath it as cut", "FeO3, with 3 O at 1.04 Å, 3 P at 1.24 Å, 3 O at 1.44 Å and SnO3 at 2.49 Å beneath it as cut"]}, "method": {"name": "r²SCAN on a slab", "program": "dft"}, "notes": ["The cut breaks 9.5 Fe–O (1.90 to 1.91 Å) and 4.7 Ni–O (2.18 Å) bonds per nm², for the two new faces together.", "The slab's two sides differ, so its energy and stress are their means, and any pair of numbers is in the order of the terminations.", "In r²SCAN+U (U = 2.4 eV on Ni and 2.5 eV on Fe) the crystal is a metal. Here it's relaxed and cut without the U, which our slabs keep only for closed shells, or for magnets with a clear gap. The slab's d or f electrons may still have settled in other orbitals than the crystal's, which isn't checked directly.", "The slab is bare and stoichiometric. A learned potential (PET-OMat) chose its cut and starting positions, from which r²SCAN relaxed it, with its middle held.", "The values leave out spin–orbit coupling.", "The remaining notes are on the crystal's structure and ground state.", "Without a U, r²SCAN can turn an insulating oxide or halide with moments into a metal.", "r²SCAN can give a metal moments that are too large, or that the real one lacks, and can choose the wrong order."], "caution": "Some of these results are doubtful; see the notes after them.", "values": {"mean_surface_energy_J_per_m2": null, "work_function_eV": null}, "structure": {"cell": {"a": 8.558, "c": 20.415}, "sites": [["Ni", "3a", 0, 0, 0.0003], ["Ni", "3a", 0, 0, 0.4953], ["Fe", "3a", 0, 0, 0.1408], ["Fe", "3a", 0, 0, 0.3518], ["Fe", "3a", 0, 0, 0.6405], ["Sn", "3a", 0, 0, 0.8541], ["P", "9b", 0.0055, 0.2972, 0.2464], ["P", "9b", 0.0342, 0.6671, 0.4121], ["O", "9b", 0.0078, 0.8002, 0.8084], ["O", "9b", 0.0123, 0.834, 0.4211], ["O", "9b", 0.0167, 0.2035, 0.3073], ["O", "9b", 0.0182, 0.1849, 0.9232], ["O", "9b", 0.1379, 0.4684, 0.851], ["O", "9b", 0.1429, 0.6738, 0.3521], ["O", "9b", 0.1691, 0.6823, 0.7371], ["O", "9b", 0.1689, 0.4891, 0.237]], "relaxed_in": "r²SCAN", "starting_structure": "a calculated one from the Materials Project", "slab": {"atoms": 72, "thickness_A": 13.6, "surface_cell": {"a": 8.56, "b": 8.56, "gamma": 120.0}}}, "ground_state": {"method": "r²SCAN", "program": "dft", "energy_above_hull_meV_per_atom": 44, "magnetic_order": "ferromagnetic", "kind_of_order_is_decided_in_this_method": false}, "notes_on_the_results": {"notes": ["Those differ slightly, which adds to the error of any difference between the runs, and can by itself fail a check.", "The slab, or the cell that it's set against, may not have kept the crystal's state of spins and orbitals. So its figures are unreliable, and none is given as a value.", "The remaining notes are on the crystal's structure and ground state.", "The magnetic order is undecided, since the lowest states are too close to rank with confidence.", "The ground state's Fermi level lies about 0.2 eV below a gap of about 1.6 eV, with 1 hole between them for every 36 atoms. A functional without exact exchange, or a high symmetry, can spread out a carrier that the real crystal traps."], "on_the_method": {"known_error": "None applies, since it gives no value."}}, "run_times": {"this_property": ["The learned potential PET-OMat, first guess at the structure, which DFT may not use (36 atoms): 15 s on 4 vCPUs (AMD EPYC).", "The learned potential PET-OMat, screening and relaxations of candidate slabs, 5 runs: from 10 s (at most 96 atoms) to 21 min (at most 185 atoms, 12 faces) on 16 vCPUs (AMD EPYC), summing to 34 min.", "r²SCAN relaxation in a fixed cell, 2 runs (spin-polarised, cell with vacuum, 7 steps): 4.0 min (72 atoms, 25 k-points) and 8.3 min (108 atoms, 20 k-points) on 16 vCPUs (AMD EPYC).", "r²SCAN single point, 5 runs (spin-polarised): from 3.8 min (36 atoms, 490 k-points) to 13 min (36 atoms, 560 k-points) on 16 vCPUs, summing to 39 min.", "r²SCAN single point with band energies (72 atoms, 49 k-points, bands at 20 k-points, spin-polarised, cell with vacuum): 6.5 min on 16 vCPUs (AMD EPYC).", "r²SCAN relaxation in a fixed cell, with its SCF unconverged (72 atoms, 25 k-points, spin-polarised, cell with vacuum): 11 min on 16 vCPUs (AMD EPYC).", "r²SCAN relaxation in a fixed cell (72 atoms, 25 k-points, spin-polarised, cell with vacuum, 13 steps): 87 min on 32 vCPUs (Intel Xeon).", "r²SCAN relaxation in a fixed cell (72 atoms, 25 k-points, spin-polarised, cell with vacuum, 10 steps): 24 min on 16 vCPUs (AMD EPYC).", "r²SCAN single point, 2 runs (72 atoms, 49 k-points, spin-polarised, cell with vacuum): 8.9 to 11 min each on 16 vCPUs (AMD EPYC).", "r²SCAN single point with band energies (72 atoms, 49 k-points, bands at 8 k-points, spin-polarised, cell with vacuum): 12 min on 16 vCPUs (AMD EPYC).", "Together these used 89 vCPU-hours.", "These runs were for 4 cuts of its faces together."]}}